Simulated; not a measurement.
{"formula": "Ca3Al8", "space_group": "Immm", "property": "relaxed structure and formation energy", "method": {"name": "r²SCAN", "program": "dft", "known_error": "On alloys and other crystals with few anions or none in our tests, it missed measured formation enthalpies by 0.05 eV per atom and volumes by 1.5% on average. Its competing phases and elements may have used any of our builds. Put on one zero, their energies agreed within 0.13 meV per atom in nine of ten, but about one magnetic run in fifty ended in another state."}, "notes": ["A learned potential took the relaxation's first steps, and DFT finished it. No distortion of lower symmetry was looked for, except any that an order of spins or orbitals brings, so the crystal may be unstable against one.", "The hull is built from a list of measured and predicted phases of these elements, in the same method. Most of those were relaxed by a learned potential and then loosely by DFT, which in a few left the potential's cell as it was.", "The states at the Fermi level are averaged over about 0.1 eV.", "A label such as Ca1 counts that element's sites, in the structure's order.", "The formation energy is relative to fcc Ca and fcc Al.", "Our list of phases has no other structure of this formula, so none was compared."], "structure": {"cell": {"a": 4.098, "b": 4.482, "c": 26.951}, "sites": [["Ca", "2a", 0, 0, 0], ["Ca", "4j", 0.5, 0, 0.3526], ["Al", "4i", 0, 0, 0.2532], ["Al", "4i", 0, 0, 0.4518], ["Al", "4j", 0.5, 0, 0.0955], ["Al", "4j", 0.5, 0, 0.1914]], "relaxed_in": "r²SCAN", "before_relaxation": {"source": "a calculated one from the Alexandria database", "space_group": "Immm", "cell": {"a": 4.112, "b": 4.462, "c": 27.121}, "sites": [["Ca", "2a", 0, 0, 0], ["Ca", "4j", 0.5, 0, 0.3534], ["Al", "4i", 0, 0, 0.2526], ["Al", "4i", 0, 0, 0.4521], ["Al", "4j", 0.5, 0, 0.0955], ["Al", "4j", 0.5, 0, 0.1906]]}}, "values": {"formation_energy_eV_per_atom": -0.252, "energy_above_hull_meV_per_atom": 45, "cohesive_energy_eV_per_atom": 3.43, "band_gap_eV": 0.0, "states_at_fermi_level_per_eV_per_atom": 0.35, "unenhanced_sommerfeld_coefficient_mJ_per_K2_per_mol_of_atoms": 0.83, "density_g_per_cm3": 2.25, "volume_Å3_per_atom": 22.5, "magnetic_order": "none", "dimensions_of_bonding": 3, "is_polar": false, "nearest_neighbours_Å": {"Al–Al": 2.58, "Ca–Al": 3.26}, "neighbours": {"Ca1": "12 Al (4 at 3.29 and 8 at 3.30 Å)", "Ca2": "14 Al at 3.26 to 3.63 Å", "Al1": "8 Al (2 at 2.64, 2 at 2.69 and 4 at 3.04 Å) and 4 Ca (2 at 3.37 and 2 at 3.63 Å)", "Al2": "3 Al (2 at 2.58 and 1 at 2.60 Å) and 6 Ca (4 at 3.30 and 2 at 3.37 Å)", "Al3": "3 Al at 2.58 Å and 6 Ca (2 at 3.29 and 4 at 3.34 Å)", "Al4": "5 Al (1 at 2.58, 2 at 2.64 and 2 at 2.69 Å) and 4 Ca at 3.26 Å"}, "lowest_mixture_of_other_formulas": [{"formula": "CaAl2", "space_group": "Fd-3m", "share_of_atoms": 0.818, "formation_energy_eV_per_atom": -0.363, "structure_is_from": "the Materials Project"}, {"formula": "Al", "share_of_atoms": 0.182}], "energy_above_that_mixture_meV_per_atom": 45}, "notes_on_the_results": {"notes": ["The relaxed crystal is itself among the listed phases, one built by analogy with a form of Ca₃Ga₈.", "No moments survive from a start with parallel spins."]}, "run_times": {"relaxation_and_ground_state": ["The learned potential PET-MAD, first guess at the structure, which DFT may not use (11 atoms): 16 s on 4 vCPUs (AMD EPYC).", "r²SCAN single point, 3 runs (11 atoms): from 11 s (144 k-points, light settings) to 16 s (144 k-points, spin-polarised, light settings) on 4 vCPUs (AMD EPYC), summing to 39 s.", "r²SCAN single point (11 atoms, 400 k-points): 8 s on 16 vCPUs (AMD EPYC).", "r²SCAN relaxation, 2 runs (11 atoms): 7 s (144 k-points, 6 steps) and 12 s (400 k-points, 5 steps) on 16 vCPUs (AMD EPYC).", "r²SCAN single point with band energies (11 atoms, 200 k-points, bands at 171 k-points): 9 s on 16 vCPUs (AMD EPYC).", "Together these used 13 vCPU-minutes."]}}